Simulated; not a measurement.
{"formula": "YVF7", "space_group": "P2_1/c", "property": "vacancy", "of": {"defect": "V vacancy", "charge": 0}, "method": {"name": "r²SCAN+U (U = 1 eV on V) supercell, relaxed in a fixed cell", "program": "dft", "known_error": ""}, "notes": ["Only the neutral defect was calculated, though in a crystal with a gap a charged one may cost less.", "The remaining notes are on the crystal's structure and ground state.", "In our tests on five chlorides and bromides, the gap in r²SCAN with a U was up to 1.5 eV too narrow. We have tested no fluoride, whose gap may be several eV too narrow.", "r²SCAN+U can choose the wrong magnetic order, or give one to a crystal that really has none.", "A U can give moments to a compound with one d electron that really has none, as it does the metal SrVO₃, and VO₂, whose ions really pair."], "caution": "Some of these results are doubtful; see the notes after them.", "values": {"formation_energy_with_its_atom_put_in_its_element_eV": null, "element_as": null, "change_of_net_moment_muB": null}, "structure": {"cell": {"a": 8.703, "b": 5.419, "c": 11.654, "beta": 117.06}, "sites": [["Y", "4e", 0.1919, 0.2412, 0.2693], ["V", "4e", 0.2734, 0.7468, 0.0448], ["F", "4e", 0.0308, 0.589, 0.7291], ["F", "4e", 0.0435, 0.7411, 0.9533], ["F", "4e", 0.2527, 0.5472, 0.1691], ["F", "4e", 0.2684, 0.0242, 0.1374], ["F", "4e", 0.2858, 0.038, 0.4568], ["F", "4e", 0.2937, 0.5523, 0.4232], ["F", "4e", 0.4945, 0.2347, 0.3616]], "relaxed_in": "r²SCAN+U (U = 1 eV on V)", "starting_structure": "a guess, made by putting other elements into another crystal's structure, and relaxing or resizing it with learned potentials"}, "ground_state": {"method": "r²SCAN+U", "program": "dft", "energy_above_hull_meV_per_atom": 0, "magnetic_order": "ferromagnetic", "kind_of_order_is_decided_in_this_method": false}, "notes_on_the_results": {"notes": ["Those differ slightly, which adds to the error of any difference between the runs, and can by itself fail a check.", "Its energy isn't settled. The supercell's run with the atom put back didn't finish, so it isn't known how much the crystal itself gains by distorting. Of the 30 atoms over 5.0 Å away, it moves 5 by more than the 0.5 Å that is allowed. The largest such move is F's 0.63 Å, so the supercell may be too small for it, or the crystal unstable. It changes how the orbitals are filled over 5.0 Å away, so the supercell has left the crystal's state. In a supercell of 72 atoms that repeats every 10.3 Å, the calculation gave 13.03 eV for the vacancy, against V's fitted energy. The cell's net moment changed by −5.00 μB. A lone vacancy's energy in this crystal may be very different, so nothing here counts as a value. A learned potential (PET-OMat) gave DFT its first guess. Five further starting structures for DFT had a new bond or two between the vacancy's anions, or one anion moved into the empty site. Those gave no clearly lower form.", "The remaining notes are on the crystal's structure and ground state.", "The magnetic order is undecided, since the lowest states are too close to rank with confidence.", "The gap depends on the order: in r²SCAN+U and on the same k-points, another state, with opposed spins and no net moment, has a gap that is 0.11 eV wider."]}, "run_times": {"this_property": ["The learned potential PET-OMat, relaxations of a supercell with a vacancy (71 atoms, 1 defect position): 3.2 min on 16 vCPUs (AMD EPYC).", "r²SCAN+U relaxation in a fixed cell, 13 runs (71 atoms, 9 k-points, spin-polarised): from 6.0 min (21 steps) to 17 min (47 steps) on 16 vCPUs, summing to 2.5 h.", "r²SCAN+U single point, 4 runs (spin-polarised): from 12 s (36 atoms, 18 k-points) to 78 s (71 atoms, 18 k-points) on 16 vCPUs, summing to 2.9 min.", "r²SCAN+U relaxation in a fixed cell, with its SCF unconverged, 3 runs (9 k-points, spin-polarised): from 8.3 min to 15 min (both of those: 72 atoms) on 16 vCPUs, summing to 32 min.", "r²SCAN+U relaxation in a fixed cell (71 atoms, 9 k-points, spin-polarised, 30 steps): 2.2 h on 32 vCPUs (AMD EPYC).", "r²SCAN+U relaxation in a fixed cell, stopped by an error (72 atoms, 9 k-points, spin-polarised): 15 min on 32 vCPUs (AMD EPYC).", "Together these used 130 vCPU-hours.", "Its runs, timed or not, include those on the perfect crystal, but not any shared ones behind its element's energy."]}}